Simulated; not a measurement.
{"formula": "Au2PdIn", "space_group": "F-43m", "property": "plasma frequency and Fermi velocity", "method": {"name": "r²SCAN", "program": "The DFT code and BoltzTraP2 26.3.1", "known_error": "In our tests on 28 metals, its plasma frequencies missed the measured ones by 13% in the median and were mostly too high, most of all in the magnets Fe and FeSn, at 1.7 and 2.6 times the measured."}, "notes": ["BoltzTraP2 interpolated the bands from 104 irreducible k-points. The sums over the Fermi surface are at 300 K, without spin–orbit coupling. The plasma frequency is Drude's, unscreened. All electrons are taken to have one mean free path λ, which isn't calculated. Correlations that make electrons heavier are left out."], "caution": "The crystal's structure or ground state is in some doubt; see the notes after the results.", "structure": {"cell": {"a": 6.544}, "sites": [["Au", "4a", 0, 0, 0], ["Au", "4c", 0.25, 0.25, 0.25], ["Pd", "4b", 0.5, 0.5, 0.5], ["In", "4d", 0.75, 0.75, 0.75]], "relaxed_in": "r²SCAN", "starting_structure": "a calculated one from the Open Quantum Materials Database"}, "values": {"plasma_frequency_eV": 8.37, "rms_fermi_velocity_1e5_m_per_s": 12.2, "resistivity_times_mean_free_path_1e-16_ohm_m2": 8.59}, "ground_state": {"method": "r²SCAN", "program": "dft", "energy_above_hull_meV_per_atom": 34, "magnetic_order": "none"}, "notes_on_the_results": {"notes": ["On their own k-mesh, these sums have 0.31 states per eV and atom at the Fermi level.", "The remaining notes are on the crystal's structure and ground state.", "Another structure of this formula, one from Alexandria in space group P4/mmm, lies 31 meV per atom below the crystal."]}, "run_times": {"this_property": ["r²SCAN single point with band energies, 3 runs (4 atoms, 9×9×9 k-mesh): from 15 s (bands at 45 k-points) to 30 s (bands at 320 k-points) on 4 vCPUs (Intel Xeon), summing to 60 s.", "BoltzTraP2, band interpolation and Boltzmann transport, 2 runs (4 atoms, 3 bands): 7 s (45 irreducible k-points) and 9 s (104 irreducible k-points) on 4 vCPUs (AMD EPYC).", "Together these used 5.1 vCPU-minutes."]}}